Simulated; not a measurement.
{"formula": "CoRh5Ir2", "space_group": "I4/mmm", "property": "magnetocrystalline anisotropy and orbital moments", "method": {"name": "r²SCAN with spin–orbit coupling, in the projected form, by second variation, summed by tetrahedra", "program": "dft", "known_error": "On 20 ferromagnetic metals in our tests, given their measured structures and orders, it had the measured easy direction for 16 and the anisotropy constant within a factor of two for 10, but another order can reverse its sign. r²SCAN has no unique form for spins that can tilt. On 60 random magnets with small cells, in the DFT code but with smearing, older PAW data and coarser k-meshes, the spin–orbit part in its multicollinear form, which we trust less, differed from the projected form's by a median of 21%, and had the other sign for 6. In the projected form, second variation came within 10% of self-consistent runs for 56 of the 58 of those that had both."}, "notes": ["In the calculated order, spins are opposed in half of the Co–Co pairs at 3.80 Å and in all at 5.37 Å. The real crystal's pattern can be another.", "The anisotropy is for 0 K, and includes the dipolar energy. We haven't tested the orbital moments against measurements.", "An element's sites are numbered as they come in the structure.", "The remaining notes are on the crystal's structure and ground state.", "r²SCAN puts the magnetic metals Cr, Fe and Co too low in energy beside many of their compounds, so one that has been made can seem unstable, most of all where that element is among its competing phases.", "r²SCAN can give a metal moments that are too large, or that the real one lacks, and can choose the wrong order."], "caution": "Some of these results are doubtful; see the notes after them.", "values": {"anisotropy_constant_MJ_per_m3": 0.18, "anisotropy_energy_meV_per_magnetic_atom": 0.12, "easy_axis": "[0 1 −0.01]", "hard_axis": "[0 0.21 1]", "direction_is_clear_of_the_k_point_error": true, "orbital_moments_μB": {"spins along [0 1 −0.01]": {"Co": 0.071, "Rh2": 0.003, "Ir": 0.011}, "spins along a": {"Co": 0.075, "Rh2": 0.005, "Ir": 0.001}}}, "structure": {"cell": {"a": 3.797, "c": 15.084}, "sites": [["Co", "2a", 0, 0, 0], ["Rh", "2b", 0, 0, 0.5], ["Rh", "8g", 0, 0.5, 0.1238], ["Ir", "4e", 0, 0, 0.2493]], "relaxed_in": "r²SCAN", "starting_structure": "a calculated one from the Alexandria database"}, "ground_state": {"method": "r²SCAN", "program": "dft", "energy_above_hull_meV_per_atom": 38, "magnetic_order": "antiferromagnetic"}, "notes_on_the_results": {"notes": ["Spin–orbit coupling is added to the collinear state by second variation. In r²SCAN the spin moments within atomic spheres are Co ±2.17; Rh2 ±0.11 and ±0.02 μB.", "The easiest direction is [0 1 −0.01]. Spins along a cost 0.123 meV per magnetic atom more, and along [0 0.21 1], the hardest, 0.247. The barrier between the first two is K = 0.182 MJ/m³, to within about 0.076 from the k-points and how they are summed. The order has less symmetry than the crystal, and this is for the domain whose spins are reversed by the shortest step along b and kept by that along a.", "In meV per magnetic atom, the energy along a less that along [0 1 −0.01] is made of +0.047 from spin–orbit coupling in second variation with smearing, +0.104 from removing the smearing and −0.027 from the dipolar fields between the atoms (without a sample's shape). Half the change in each element's spin–orbit energy is Co −0.128, Rh +0.109, Ir +0.001. That splits what two elements cause together equally between them, and would add up to the first part if second order were exact. Here the shares add up to −0.018, which is far from it, so they are at best a rough guide to which element causes the anisotropy.", "Orbital moments are means over a site's atoms, projected on orthogonalised (Löwdin) atomic orbitals, in second variation, and positive where parallel to the atom's spin.", "The elements' parts nearly cancel, so second variation may be far off a self-consistent result.", "The dipolar part is summed over the spin density of the run without spin–orbit coupling. It leaves out each atom's field on itself, taking an atom to be all the points that lie nearest to it.", "In its projected form, r²SCAN sees the spin density only along the direction that is being tested, so a tilt of the spins away from that direction has no exchange field.", "By the DFT code's own check, second variation's spin–orbit part may be off even in sign, through terms of higher order in the coupling or too coarse a k-mesh.", "The finest k-mesh has 5,400 points. The directions' energies are summed on it by tetrahedra, which have no smearing but converge more slowly with the k-mesh. The density, the spin and orbital moments and the elements' shares have a Gaussian smearing of 0.1 eV. The PAW data and the cutoff, of 627 eV, are the defaults of the DFT code."]}, "run_times": {"this_property": ["r²SCAN single point (16 atoms, 200 k-points, spin-polarised): 2.0 min on 8 vCPUs (Intel Xeon).", "NumPy and SciPy, dipolar sum over the spin density: 11 s on 8 vCPUs (Intel Xeon).", "r²SCAN single point with force-theorem magnetic anisotropy, continued from the converged state, 2 runs (16 atoms, 200 k-points, spin-polarised): 24 min (1,600-point k-mesh for the non-self-consistent bands) and 62 min (5,400-point k-mesh for the non-self-consistent bands) on 8 vCPUs (Intel Xeon).", "Together these used 12 vCPU-hours."]}}